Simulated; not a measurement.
{"material": "bilayer InOCl", "family": "bilayers of layered halides, oxides and other crystals", "design": {"layer": "InOCl"}, "joint": "bilayer InOCl", "method": "Two layers in vacuum, at 0 K, with their atoms and lattice relaxed in r²SCAN+rVV10 (PAW, 500 eV, and 700 eV for the lattice). They are also pressed up to 1.2 Å closer and relaxed again, and the lower minimum is kept. Stiffnesses are those between the layers' centres of mass, with each plane of atoms free to move as a whole, and that for shear is the mean of two directions. The parted layers keep the joint's lattice. Where a crystal has two unlike gaps that alternate, only one is calculated. Band gaps are found on a k-mesh, where any spin–orbit shift is r²SCAN's, and any shift to HSE06 is interpolated from a mesh that may be coarser. Energies and forces have no spin–orbit coupling or dipole correction. No other stacking, magnetic order or charge-density wave is sought.", "check_against_measurements": {"summary": "The gap was compared with those of 43 bulk crystals (Crystallography Open Database), 36 of them with halogens outermost. On the 40 that gave a value it was 0.02 Å too wide on average, and 0.11 Å off in a change between two of them, against 1.0 Å for predicting none. Only three had gaps under 2 Å, which came out about 0.16 Å too narrow, and without them the error is 0.09 Å against 0.46. All but one had at most 8 atoms in a layer's cell, as only half of the list does. The comparison leaves out hydroxides, which are unchecked, and five layers with pnictogens outermost that had been compared earlier, one of which was 1.1 Å wider than its bulk crystal. The stiffnesses were compared with 13 crystals' each, nearly all from a bulk crystal's elastic constants or vibrations, which needn't be a bilayer's. A change in the shear stiffness was off by a factor of 2.3, against 2.7 for predicting none, and one in the normal stiffness by a factor of 2.6, which is no better than predicting none. Without that same pnictogen the factors are 1.5 and 1.9. The work of separation is unchecked.", "properties": {"gap between the layers": {"bar": "met", "least_change_taken_as_resolved": "0.35 Å"}}, "failed": {"normal stiffness": "an error in a change of 0.96 in the logarithm, against a bar of 0.25 and 0.88 for predicting no change"}}, "start": "The layers began as they lie in a library's structure of the crystal, in space group 59, which a learned potential had relaxed. Their gap began at 2.82 Å. Once relaxed, they were pressed 1.2 Å closer and relaxed again, which led to the same energy, within 0.002 J/m².", "spins": "The calculation has no spin polarisation.", "k_mesh": [15, 13], "values": {"normal_stiffness_GPa_per_nm": 33.7, "breathing_mode_per_cm": 22.2, "breathing_mode_share_of_rigid_motion": 1.0, "shear_stiffness_GPa_per_nm": 17.9, "shear_modes_per_cm": [15.0, 17.2], "gap_between_outermost_nuclei_angstrom": 2.492, "nearest_atoms": "Cl–Cl", "nearest_distance_angstrom": 3.67, "work_of_separation_J_per_m2": 0.205, "rigid_pull_angstrom_and_J_per_m2": [[-0.3615, 0.032], [-0.1815, 0.007], [-0.0015, 0.0], [0.1785, 0.005], [0.3585, 0.0173], [0.5385, 0.0333], [0.7185, 0.0508], [0.8985, 0.0681], [1.0785, 0.0843]], "one_layer_as_it_lies_in_the_joint": {"method": "HSE06 plus r²SCAN's spin–orbit shift", "band_gap_eV": 4.33}, "bilayer": {"method": "HSE06 plus r²SCAN's spin–orbit shift", "band_gap_eV": 4.19}}, "structure_before_relaxing": {"lattice_angstrom": [[3.5933, 0.0, 0.0], [0.0, 4.161, 0.0], [0.0, 0.0, 29.16]], "symbols": ["In", "Cl", "O", "In", "O", "Cl", "In", "Cl", "O", "In", "O", "Cl"], "positions_angstrom": [[0.0, 0.0, 11.356], [1.797, 0.0, 13.169], [0.0, 2.08, 10.725], [1.797, 2.08, 9.353], [1.797, 0.0, 9.984], [0.0, 2.08, 7.54], [0.0, 0.0, 19.807], [1.797, 0.0, 21.62], [0.0, 2.08, 19.176], [1.797, 2.08, 17.804], [1.797, 0.0, 18.435], [0.0, 2.08, 15.991]], "layer": [0, 0, 0, 0, 0, 0, 1, 1, 1, 1, 1, 1]}, "structure": {"lattice_angstrom": [[3.5286, 0.0, 0.0], [0.0, 4.0765, 0.0], [0.0, 0.0, 29.16]], "symbols": ["In", "Cl", "O", "In", "O", "Cl", "In", "Cl", "O", "In", "O", "Cl"], "positions_angstrom": [[0.0, 0.0, 11.533], [1.764, 0.0, 13.335], [0.0, 2.038, 10.908], [1.764, 2.038, 9.542], [1.764, 0.0, 10.167], [0.0, 2.038, 7.738], [0.0, 0.0, 19.62], [1.764, 0.0, 21.424], [0.0, 2.038, 18.994], [1.764, 2.038, 17.628], [1.764, 0.0, 18.253], [0.0, 2.038, 15.827]], "layer": [0, 0, 0, 0, 0, 0, 1, 1, 1, 1, 1, 1]}, "run_times": ["r²SCAN+rVV10 relaxation of the lattice in the DFT code, 2 runs (12 atoms): 70 to 96 s each on 16 vCPUs (AMD EPYC).", "r²SCAN+rVV10 relaxation (12 atoms): 15 s on 16 vCPUs (AMD EPYC).", "r²SCAN+rVV10 relaxation, 2 runs (6 atoms): 50 s each on 4 vCPUs (AMD EPYC).", "r²SCAN+rVV10 single points, 7 runs (12 atoms): 46 to 208 s each on 16 vCPUs (AMD EPYC).", "r²SCAN+rVV10 band edges, 4 runs (6 to 12 atoms): 4 to 16 s each on 16 vCPUs (AMD EPYC).", "r²SCAN spin–orbit band edges, 2 runs (6 to 12 atoms): 31 to 95 s each on 16 vCPUs (AMD EPYC).", "HSE06 band edges, 2 runs (6 to 12 atoms): 28 to 118 s each on 16 vCPUs (AMD EPYC, Intel Xeon)."]}